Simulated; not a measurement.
{"formula": "Er3Si3O10F", "space_group": "P2_1/c", "property": "elastic stiffness", "method": {"name": "r²SCAN, from the stresses under strains of about 1% with the atoms relaxed, at 0 K", "program": "our DFT code", "known_error": "In our tests of r²SCAN on semiconductors and insulators without moments, the bulk modulus was typically 6% from the measured one (167 crystals), and the shear modulus 4%, mostly too high (57)."}, "notes": ["The constants are the independent ones, in Voigt's notation, with x along a and y in the plane of a and b.", "The first three moduli are a polycrystal's, as Hill's means of Reuss's and Voigt's bounds, and they give the sound speeds and the Debye temperature. The hydrostatic bulk modulus is a single crystal's, in the limit of zero pressure. The minimum conductivity is Cahill's estimate of what vibrations alone would carry in the same solid fully disordered, at high temperature, and isn't the crystal's.", "An elastically stable crystal can still have unstable vibrations.", "With 4f held in the core, any softening from those electrons' order or their response to a strain is left out. In our tests on 19 such crystals of trivalent lanthanides, eight of them elements, the bulk modulus was typically 4% from the measured one.", "The remaining notes are on the crystal's structure and ground state.", "Er is calculated as trivalent, with its 4f electrons held in the core, so their moment and levels are left out. Its PAW file is pslibrary's, regenerated with an added f projector that was set by agreement with VASP.", "The gap in r²SCAN is usually too narrow, but the 4f levels that are left out, above all Pr's and Tb's, can really lie inside a wide gap, and make the real one narrower still."], "structure": {"cell": {"a": 7.269, "b": 11.048, "c": 11.818, "beta": 120.27}, "sites": [["Er", "4e", 0.0966, 0.2275, 0.1891], ["Er", "4e", 0.2444, 0.0317, 0.9816], ["Er", "4e", 0.3056, 0.0985, 0.504], ["Si", "4e", 0.2135, 0.5358, 0.208], ["Si", "4e", 0.2152, 0.5873, 0.741], ["Si", "4e", 0.3773, 0.7438, 0.1092], ["O", "4e", 0.0043, 0.6041, 0.1914], ["O", "4e", 0.0151, 0.1444, 0.8034], ["O", "4e", 0.1499, 0.0244, 0.1369], ["O", "4e", 0.154, 0.0918, 0.6287], ["O", "4e", 0.2128, 0.6801, 0.4813], ["O", "4e", 0.3028, 0.6062, 0.1209], ["O", "4e", 0.3508, 0.5507, 0.8932], ["O", "4e", 0.3865, 0.6795, 0.7316], ["O", "4e", 0.395, 0.2259, 0.3809], ["O", "4e", 0.3974, 0.5206, 0.3621], ["F", "4e", 0.2571, 0.2142, 0.0604]], "relaxed_in": "r²SCAN", "starting_structure": "a measured one from the Crystallography Open Database"}, "values": {"bulk_modulus_GPa": 139, "shear_modulus_GPa": 65.9, "young_modulus_GPa": 171, "poisson_ratio": 0.3, "elastically_stable": true, "elastic_constants_GPa": {"C11": 225, "C12": 89.4, "C13": 124, "C22": 221, "C23": 80.8, "C33": 224, "C44": 58.1, "C55": 97.8, "C66": 64.7, "C15": -5.2, "C25": -14.9, "C35": 11.8, "C46": -16.8}, "density_g_per_cm3": 6.2, "hydrostatic_bulk_modulus_GPa": 139, "bulk_modulus_bounds_GPa": [139, 140], "shear_modulus_bounds_GPa": [62.7, 69.1], "universal_anisotropy_index": 0.53, "bulk_over_shear_modulus": 2.11, "young_moduli_along_x_y_z_GPa": [145, 177, 147], "linear_compressibilities_along_x_y_z_per_TPa": [2.04, 2.88, 2.28], "longitudinal_sound_speed_km_per_s": 6.05, "transverse_sound_speed_km_per_s": 3.26, "mean_sound_speed_km_per_s": 3.64, "debye_temperature_K": 473, "minimum_lattice_thermal_conductivity_W_per_m_K": 1.3}, "ground_state": {"method": "r²SCAN", "program": "our DFT code", "energy_above_hull_meV_per_atom": 0, "magnetic_order_without_4f_moments": "none"}, "run_times": {"this_property": ["Our DFT code, r²SCAN relaxation in a fixed cell for the elastic constants, 9 runs (68 atoms, 24 k-points): from 31 s (2 steps) to 99 s (5 steps) on 16 vCPUs, summing to 11 min."]}}